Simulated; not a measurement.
{"formula": "Zr6CoAs2", "space_group": "P-62m", "property": "surface energy and work function", "of": {"face": "(1 0 -1 0)", "termination": "Zr, with As at 0.52 Å beneath it as cut"}, "method": {"name": "r²SCAN on a slab", "program": "dft", "known_error": "In our r²SCAN tests, work functions were 0.2 eV too low on average and up to 0.7 (37 faces of 16 crystals), and five elements' mean surface energies within 21% of measurement; compounds' are untested."}, "notes": ["The surface stress is rough: in our test on one face of a metal, it went from 0.8 to 1.9 N/m with the mesh and the thickness.", "The cut breaks 22.4 Zr–As (2.88 to 2.89 Å) and 14.9 Zr–Zr (3.12 Å) bonds per nm², for the two new faces together.", "The slab is bare and stoichiometric. A learned potential (PET-OMat) chose its cut and starting positions, from which r²SCAN relaxed it. A reconstruction may have been missed, and no other thickness was tried.", "The remaining notes are on the crystal's structure and ground state.", "r²SCAN puts the magnetic metals Cr, Fe and Co too low in energy beside many of their compounds, so one that has been made can seem unstable, most of all where that element is among its competing phases."], "values": {"surface_energy_J_per_m2": 1.62, "work_function_eV": 3.78, "tensile_surface_stress_averaged_over_directions_N_per_m": 0.0, "outer_atoms_move_out_from_slab_middle_A": {"Zr": -0.28}}, "structure": {"cell": {"a": 7.508, "c": 3.568}, "sites": [["Zr", "3f", 0.4137, 0, 0], ["Zr", "3g", 0.7538, 0, 0.5], ["Co", "1a", 0, 0, 0], ["As", "2d", "1/3", "2/3", 0.5]], "relaxed_in": "r²SCAN", "starting_structure": "a calculated one from the Materials Project", "slab": {"atoms": 18, "thickness_A": 13.0, "surface_cell": {"a": 3.57, "b": 7.51, "gamma": 90.0}}}, "ground_state": {"method": "r²SCAN", "program": "dft", "energy_above_hull_meV_per_atom": 11, "magnetic_order": "none"}, "run_times": {"this_property": ["The learned potential PET-OMat, first guess at the structure, which DFT may not use (9 atoms): 14 s on 4 vCPUs (AMD EPYC).", "The learned potential PET-OMat, screening and relaxations of candidate slabs, 3 runs (at most 112 atoms): from 19 s (1 face) to 2.5 min (9 faces) on 16 vCPUs, summing to 3.5 min.", "r²SCAN relaxation in a fixed cell, 2 runs (cell with vacuum): 72 s (18 atoms, 55 k-points, 5 steps) and 2.1 min (27 atoms, 25 k-points, 7 steps) on 4 vCPUs.", "r²SCAN relaxation in a fixed cell (27 atoms, 33 k-points, cell with vacuum, 5 steps): 45 s on 16 vCPUs (AMD EPYC).", "r²SCAN single point, 5 runs: from 38 s (9 atoms, 1,216 k-points) to 4.9 min (9 atoms, 1,280 k-points) on 4 vCPUs, summing to 11 min.", "r²SCAN single point (27 atoms, 80 k-points, cell with vacuum): 4 s on one H100 GPU.", "Together these used 2.1 vCPU-hours and 4 s of an H100.", "These runs were for 3 cuts of its faces together."]}}